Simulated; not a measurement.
{"material": "Zr₅Si₃ on 4H-SiC(0001)", "family": "contacts to silicon carbide", "design": {"semiconductor": "4H-SiC", "face": "(0001)", "contact": "Zr5Si3"}, "name": "Zr₅Si₃ on 4H-SiC(0001)", "semiconductor": "4H-SiC", "semiconductor_face": "(0001)", "contact": "Zr5Si3", "contact_structure": "Mn₅Si₃ type", "contact_space_group": "P6_3/mcm", "spin": "none, so any magnetic order is left out", "terminating_element": null, "segregated_element": null, "method": "Periodic cells of alternating semiconductor and contact, each with two interfaces and its own orientation of the contact, which takes the strain. The learned potential PET-MAD chose each cell's endings and arrangement. Our DFT code then relaxed all but the semiconductor's middle in r²SCAN (PAW, 480 eV). A barrier joins r²SCAN's Fermi level to the bulk's HSE06 band edges through the electrostatic potential in that middle, with spin–orbit coupling in the valence edge. It is the named face's, and the interface energy is the mean of that face's and the opposite one's. The interface energy is against the bulk semiconductor and the strained contact, whose strain energy is the learned potential's, at the chemical potentials given, which are in the middle of any range that is left free, and against the pure element for any added atoms. That with no reservoir has each cell at the potentials that favour it least, of those that the two crystals allow. A relaxation has settled once its forces are under 0.12 eV/Å and the next step promises under 0.03 eV, or once they are under 0.35 eV/Å and two steps have gained under 0.03 eV.", "check_against_measurements": {"summary": "This method failed its comparison with measurements on such contacts. Against 8 published barriers of cleanly laid or reacted contacts on bare 6H-SiC, it was 0.39 eV off (root mean square), and 0.18 eV too high on average. Seven more, on oxygen-covered 3C-SiC, were 0.71 eV too low. Over all 15, the difference between two contacts was 0.51 eV off, which is worse than the 0.41 eV of predicting none, and had the right sign in only 12 of 23 pairs that differ by 0.2 eV or more. Most compounds, and interface energies, are unchecked. The calculated gaps are 0.11 to 0.14 eV under the measured ones in Hara's thesis (Kyoto University). So these values are this method's, and aren't known to be a real contact's.", "properties": {}}, "notes": ["with one cell, the barrier is that of the arrangement found, and another search could give a different one", "on this polar face the barrier is rough, as the potential's slope in the semiconductor's middle is followed in a straight line to the face", "every interface is clean and at 0 K; the search lets the outer 3 to 4 Å of each crystal mix, which for a reactive metal can take up most or all of the contact, as that may be only 11 Å thick", "the search is short and can miss the lowest arrangement, and the barriers have no image lowering or band bending", "the k-mesh is shifted to leave out the zone's centre, so states at a band's very edge aren't sampled; a negative barrier means that the Fermi level lies in the band, and its size is rough", "VASP supplied the band edges' small steps from the k-mesh to the true extrema, and the spin–orbit shift", "the search could add or remove outer atoms, so the element that meets the contact needn't be the one that usually ends this face"], "electron_barrier_eV": 0.98, "hole_barrier_eV": 2.15, "hse06_band_gap_eV": 3.14, "interface_energy_J_per_m2": 1.73, "interface_energy_with_no_reservoir_J_per_m2": 1.79, "values_are": "means over the cells", "cells_without_a_result": 0, "barrier_standard_error_eV": 0.27, "barrier_standard_error_is": "from the 0.27 eV by which such a contact's cells usually scatter", "chemical_potentials_against_the_elements_eV": {"Si": -0.36, "C": -0.36, "Zr": -1.19}, "cells": [{"contact_face": "(0001)", "contact_strains_percent": [1.8, 1.8], "area_angstrom2": 57.4, "formula": "C63Si78Zr23", "electron_barrier_eV": 0.98, "hole_barrier_eV": 2.15, "interface_energy_J_per_m2": 1.73, "rough_electron_barrier_at_the_opposite_face_eV": 0.95, "k_mesh": [4, 4, 1], "largest_force_eV_per_angstrom": 0.086, "relaxation_settled": true, "thickest_mixed_layer_angstrom": 0.0, "contact_atoms": 38, "contact_atoms_over_3.6_angstrom_from_the_semiconductors": 24, "structure_from_the_learned_potential": {"lattice_angstrom": [[-1.538, 7.991, 0.0], [-6.152, -5.327, 0.0], [1.543, -0.89, 35.481]], "species": ["Si", "Si", "Si", "Zr", "Zr", "Zr", "Zr", "Zr", "Si", "Si", "Si", "Zr", "Zr", "Zr", "C", "C", "C", "C", "C", "C", "C", "Si", "Si", "Si", "Si", "Si", "Si", "Si", "C", "C", "C", "C", "C", "C", "C", "Si", "Si", "Si", "Si", "Si", "Si", "Si", "C", "C", "C", "C", "C", "C", "C", "Si", "Si", "Si", "Si", "Si", "Si", "Si", "C", "C", "C", "C", "C", "C", "C", "Si", "Si", "Si", "Si", "Si", "Si", "Si", "C", "C", "C", "C", "C", "C", "C", "Si", "Si", "Si", "Si", "Si", "Si", "Si", "C", "C", "C", "C", "C", "C", "C", "Si", "Si", "Si", "Si", "Si", "Si", "Si", "C", "C", "C", "C", "C", "C", "C", "Si", "Si", "Si", "Si", "Si", "Si", "Si", "C", "C", "C", "C", "C", "C", "C", "Si", "Si", "Si", "Si", "Si", "Si", "Si", "C", "C", "C", "C", "C", "C", "C", "Si", "Si", "Si", "Si", "Si", "Si", "Si", "Zr", "Zr", "Zr", "Si", "Si", "Si", "Zr", "Zr", "Si", "Si", "Si", "Zr", "Zr", "Zr", "Zr", "Zr", "Si", "Zr", "Si", "Si", "Zr", "Zr", "Zr", "Zr"], "cartesian_positions_angstrom": [[-3.016, 6.348, -14.816], [-5.522, -3.118, -14.819], [-3.759, 2.108, -14.815], [-6.56, 2.014, -14.84], [-1.531, 3.975, -14.842], [-4.207, -0.645, -14.842], [-1.535, 0.891, -13.52], [-4.613, 4.438, -12.484], [-2.316, 3.075, -12.266], [-3.039, -0.878, -12.264], [-6.944, 3.126, -12.26], [-1.858, 6.008, -12.204], [-5.81, -1.952, -12.205], [-4.635, 1.268, -12.205], [-6.154, -0.003, -10.495], [-1.503, 2.714, -10.443], [-7.664, 2.603, -10.439], [-3.141, 0.003, -10.442], [-4.618, 2.692, -10.363], [-3.105, 5.308, -10.364], [-4.587, -2.68, -10.364], [-6.143, -3.595, -9.8], [-1.582, -0.88, -9.8], [-3.047, 1.803, -9.8], [-1.539, 4.451, -9.742], [-4.627, -0.896, -9.742], [-6.142, 1.765, -9.741], [-4.616, 4.436, -9.695], [-6.16, -3.56, -7.9], [-1.541, -0.88, -7.9], [-3.067, 1.77, -7.9], [-4.624, -0.886, -7.865], [-1.531, 4.443, -7.865], [-6.151, 1.764, -7.864], [-4.615, 4.437, -7.833], [-1.538, 0.886, -7.25], [-4.608, 0.888, -7.241], [-1.544, 6.217, -7.241], [-6.153, -1.784, -7.242], [-3.075, -1.771, -7.236], [-6.159, 3.546, -7.236], [-3.071, 3.545, -7.236], [-1.538, 0.887, -5.356], [-3.073, 3.547, -5.349], [-6.151, -1.78, -5.352], [-1.541, 6.215, -5.352], [-3.074, -1.772, -5.349], [-4.611, 0.89, -5.352], [-6.156, 3.551, -5.349], [-6.154, -3.553, -4.721], [-1.538, 4.438, -4.723], [-4.614, -0.888, -4.723], [-6.153, 1.775, -4.723], [-1.538, -0.886, -4.721], [-3.074, 1.773, -4.721], [-4.614, 4.439, -4.724], [-6.152, -3.552, -2.836], [-1.538, 4.44, -2.836], [-4.614, -0.888, -2.836], [-6.152, 1.776, -2.836], [-1.538, -0.888, -2.836], [-3.076, 1.776, -2.836], [-4.614, 4.44, -2.836], [-4.614, -2.664, -2.205], [-6.152, 0.0, -2.205], [-3.076, 0.0, -2.205], [-4.614, 2.664, -2.205], [0.0, 0.0, -2.205], [-1.538, 2.664, -2.205], [-3.076, 5.327, -2.205], [-4.614, -2.664, -0.312], [-6.152, 0.0, -0.312], [-3.076, 0.0, -0.312], [-4.614, 2.664, -0.312], [0.0, 0.0, -0.312], [-1.538, 2.664, -0.312], [-3.076, 5.327, -0.312], [-6.152, -3.552, 0.312], [-1.538, 4.44, 0.312], [-4.614, -0.888, 0.312], [-6.152, 1.776, 0.312], [-1.538, -0.888, 0.312], [-3.076, 1.776, 0.312], [-4.614, 4.44, 0.312], [-6.152, -3.552, 2.199], [-1.538, 4.44, 2.199], [-4.614, -0.888, 2.199], [-6.152, 1.776, 2.199], [-1.538, -0.888, 2.199], [-3.076, 1.776, 2.199], [-4.614, 4.44, 2.199], [-1.538, 0.888, 2.83], [-3.076, 3.552, 2.83], [-6.152, -1.776, 2.83], [-1.538, 6.215, 2.83], [-3.076, -1.776, 2.83], [-4.614, 0.888, 2.83], [-6.152, 3.552, 2.83], [-1.531, 0.895, 4.727], [-3.075, 3.553, 4.728], [-6.143, -1.774, 4.734], [-1.545, 6.219, 4.727], [-3.08, -1.767, 4.734], [-4.617, 0.883, 4.734], [-6.149, 3.545, 4.727], [-6.138, -3.551, 5.35], [-1.532, 4.444, 5.336], [-4.613, -0.886, 5.375], [-6.159, 1.766, 5.35], [-1.543, -0.875, 5.35], [-3.076, 1.771, 5.337], [-4.618, 4.445, 5.336], [-4.622, 4.445, 7.22], [-3.073, 1.768, 7.221], [-1.529, 4.447, 7.221], [-6.163, 1.759, 7.25], [-1.547, -0.866, 7.25], [-6.128, -3.551, 7.25], [-4.612, -0.887, 7.306], [-4.615, 2.661, 7.815], [-3.077, 5.333, 7.815], [-1.532, 2.666, 7.816], [-7.688, 2.666, 7.878], [-4.596, -2.671, 7.916], [-3.076, 0.02, 7.916], [-6.165, -0.009, 7.916], [-4.615, 2.66, 9.673], [-3.081, 5.333, 9.673], [-1.532, 2.668, 9.675], [-7.69, 2.666, 9.796], [-4.588, -2.676, 9.874], [-3.078, 0.031, 9.874], [-6.177, -0.014, 9.874], [-4.528, 4.386, 10.369], [-3.073, 1.879, 10.369], [-1.629, 4.394, 10.37], [-1.525, -0.918, 10.387], [-6.132, 1.804, 10.389], [-6.185, -3.546, 10.392], [-4.613, -0.886, 10.485], [-4.289, -2.834, 12.549], [-6.461, -0.19, 12.55], [-3.079, 0.368, 12.551], [-3.134, 6.118, 12.639], [-5.257, 2.21, 12.638], [-0.822, 2.33, 12.644], [-3.075, 3.554, 13.344], [-7.682, 2.668, 13.715], [-1.483, 5.463, 15.141], [-2.211, 1.227, 15.141], [-5.514, 3.972, 15.141], [-5.014, 1.146, 15.214], [-6.162, -2.25, 15.215], [-2.644, -1.547, 15.215], [-3.068, 3.556, 16.486], [-7.684, 2.666, 16.56], [-5.173, 2.224, 17.925], [-3.024, 0.488, 17.92], [-3.169, 6.042, 17.927], [-0.864, 2.397, 17.927], [-6.587, -0.2, 17.922], [-4.212, -2.941, 17.921], [-7.682, 2.667, 19.255], [-3.068, 3.553, 19.454]]}, "structure_relaxed_in_r2scan": {"lattice_angstrom": [[-1.538, 7.991, 0.0], [-6.152, -5.327, 0.0], [1.539, -0.891, 35.574]], "species": ["Si", "Si", "Si", "Zr", "Zr", "Zr", "Zr", "Zr", "Si", "Si", "Si", "Zr", "Zr", "Zr", "C", "C", "C", "C", "C", "C", "C", "Si", "Si", "Si", "Si", "Si", "Si", "Si", "C", "C", "C", "C", "C", "C", "C", "Si", "Si", "Si", "Si", "Si", "Si", "Si", "C", "C", "C", "C", "C", "C", "C", "Si", "Si", "Si", "Si", "Si", "Si", "Si", "C", "C", "C", "C", "C", "C", "C", "Si", "Si", "Si", "Si", "Si", "Si", "Si", "C", "C", "C", "C", "C", "C", "C", "Si", "Si", "Si", "Si", "Si", "Si", "Si", "C", "C", "C", "C", "C", "C", "C", "Si", "Si", "Si", "Si", "Si", "Si", "Si", "C", "C", "C", "C", "C", "C", "C", "Si", "Si", "Si", "Si", "Si", "Si", "Si", "C", "C", "C", "C", "C", "C", "C", "Si", "Si", "Si", "Si", "Si", "Si", "Si", "C", "C", "C", "C", "C", "C", "C", "Si", "Si", "Si", "Si", "Si", "Si", "Si", "Zr", "Zr", "Zr", "Si", "Si", "Si", "Zr", "Zr", "Si", "Si", "Si", "Zr", "Zr", "Zr", "Zr", "Zr", "Si", "Zr", "Si", "Si", "Zr", "Zr", "Zr", "Zr"], "cartesian_positions_angstrom": [[-3.03, 6.36, -14.866], [-5.535, -3.094, -14.862], [-3.776, 2.12, -14.856], [-6.568, 2.014, -14.891], [-1.548, 3.97, -14.896], [-4.22, -0.625, -14.877], [-1.535, 0.892, -13.593], [-4.61, 4.442, -12.427], [-2.306, 3.059, -12.297], [-3.023, -0.862, -12.297], [-6.961, 3.137, -12.3], [-1.874, 5.989, -12.246], [-5.787, -1.953, -12.243], [-4.646, 1.296, -12.244], [-6.15, -0.002, -10.485], [-1.516, 2.708, -10.438], [-7.66, 2.622, -10.441], [-3.126, -0.006, -10.439], [-4.616, 2.693, -10.359], [-3.099, 5.308, -10.358], [-4.584, -2.678, -10.357], [-6.14, -3.587, -9.799], [-1.574, -0.881, -9.8], [-3.051, 1.8, -9.799], [-1.539, 4.448, -9.754], [-4.62, -0.896, -9.754], [-6.143, 1.77, -9.755], [-4.613, 4.439, -9.689], [-6.16, -3.557, -7.894], [-1.538, -0.879, -7.895], [-3.067, 1.77, -7.894], [-4.622, -0.885, -7.865], [-1.53, 4.444, -7.865], [-6.151, 1.766, -7.866], [-4.613, 4.438, -7.831], [-1.538, 0.887, -7.249], [-4.611, 0.888, -7.242], [-1.54, 6.217, -7.243], [-6.152, -1.779, -7.242], [-3.076, -1.769, -7.239], [-6.158, 3.548, -7.239], [-3.069, 3.547, -7.239], [-1.538, 0.888, -5.352], [-3.072, 3.547, -5.348], [-6.151, -1.78, -5.348], [-1.542, 6.216, -5.348], [-3.074, -1.771, -5.347], [-4.611, 0.89, -5.348], [-6.157, 3.55, -5.347], [-6.154, -3.553, -4.722], [-1.537, 4.438, -4.724], [-4.613, -0.887, -4.724], [-6.153, 1.775, -4.724], [-1.538, -0.886, -4.722], [-3.074, 1.774, -4.722], [-4.614, 4.439, -4.727], [-6.152, -3.552, -2.836], [-1.538, 4.44, -2.836], [-4.614, -0.888, -2.836], [-6.152, 1.776, -2.836], [-1.538, -0.888, -2.836], [-3.076, 1.776, -2.836], [-4.614, 4.44, -2.836], [-4.614, -2.664, -2.205], [-6.152, 0.0, -2.205], [-3.076, 0.0, -2.205], [-4.614, 2.664, -2.205], [0.0, 0.0, -2.205], [-1.538, 2.664, -2.205], [-3.076, 5.327, -2.205], [-4.614, -2.664, -0.312], [-6.152, 0.0, -0.312], [-3.076, 0.0, -0.312], [-4.614, 2.664, -0.312], [0.0, 0.0, -0.312], [-1.538, 2.664, -0.312], [-3.076, 5.327, -0.312], [-6.152, -3.552, 0.312], [-1.538, 4.44, 0.312], [-4.614, -0.888, 0.312], [-6.152, 1.776, 0.312], [-1.538, -0.888, 0.312], [-3.076, 1.776, 0.312], [-4.614, 4.44, 0.312], [-6.152, -3.552, 2.199], [-1.538, 4.44, 2.199], [-4.614, -0.888, 2.199], [-6.152, 1.776, 2.199], [-1.538, -0.888, 2.199], [-3.076, 1.776, 2.199], [-4.614, 4.44, 2.199], [-1.538, 0.888, 2.83], [-3.076, 3.552, 2.83], [-6.152, -1.776, 2.83], [-1.538, 6.215, 2.83], [-3.076, -1.776, 2.83], [-4.614, 0.888, 2.83], [-6.152, 3.552, 2.83], [-1.531, 0.89, 4.72], [-3.075, 3.55, 4.722], [-6.144, -1.778, 4.728], [-1.542, 6.217, 4.72], [-3.076, -1.771, 4.728], [-4.618, 0.882, 4.728], [-6.151, 3.545, 4.721], [-6.141, -3.556, 5.35], [-1.531, 4.441, 5.335], [-4.612, -0.89, 5.369], [-6.158, 1.768, 5.35], [-1.539, -0.879, 5.349], [-3.074, 1.768, 5.335], [-4.618, 4.442, 5.336], [-4.62, 4.441, 7.213], [-3.074, 1.764, 7.212], [-1.528, 4.442, 7.212], [-6.159, 1.765, 7.246], [-1.538, -0.878, 7.244], [-6.136, -3.557, 7.246], [-4.612, -0.891, 7.293], [-4.608, 2.663, 7.821], [-3.074, 5.321, 7.82], [-1.538, 2.663, 7.821], [-7.688, 2.662, 7.891], [-4.602, -2.677, 7.906], [-3.069, 0.009, 7.901], [-6.162, -0.005, 7.903], [-4.6, 2.668, 9.674], [-3.07, 5.313, 9.672], [-1.546, 2.664, 9.674], [-7.688, 2.661, 9.818], [-4.603, -2.688, 9.853], [-3.058, 0.011, 9.843], [-6.168, 0.001, 9.845], [-4.526, 4.397, 10.389], [-3.079, 1.857, 10.382], [-1.609, 4.388, 10.386], [-1.522, -0.957, 10.408], [-6.1, 1.819, 10.406], [-6.213, -3.536, 10.41], [-4.609, -0.889, 10.478], [-4.268, -2.825, 12.58], [-6.472, -0.23, 12.578], [-3.119, 0.39, 12.6], [-3.106, 6.124, 12.673], [-5.28, 2.218, 12.663], [-0.847, 2.329, 12.667], [-3.092, 3.567, 13.487], [-7.692, 2.69, 13.793], [-1.512, 5.471, 15.195], [-2.228, 1.246, 15.202], [-5.513, 3.998, 15.199], [-5.05, 1.163, 15.243], [-6.158, -2.239, 15.233], [-2.676, -1.506, 15.229], [-3.092, 3.565, 16.533], [-7.692, 2.695, 16.583], [-5.187, 2.239, 17.961], [-3.048, 0.486, 17.972], [-3.16, 6.054, 17.968], [-0.881, 2.413, 17.963], [-6.56, -0.189, 17.971], [-4.227, -2.914, 17.974], [-7.689, 2.694, 19.295], [-3.087, 3.563, 19.489]]}}], "notes_on_the_results": {"notes": ["the search could add or remove atoms at the chemical potentials given, as if from a reservoir, and the interface energy includes what that gained; had the two crystals been their only source, with pure elements left over, the same cells would give 1.79 J/m², or less if those elements reacted in turn"]}, "run_times": ["structure search with the learned potential PET-MAD (164 atoms): 1,004 s on 16 vCPUs (AMD EPYC).", "r²SCAN relaxation in our DFT code (164 atoms): 188 s on 16 vCPUs (Intel Xeon).", "r²SCAN single point in our DFT code (164 atoms): 494 s on 16 vCPUs (Intel Xeon)."]}